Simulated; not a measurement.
{"formula": "YHPo", "space_group": "P-6m2", "property": "relaxed structure and formation energy", "method": {"name": "r²SCAN", "program": "our DFT code", "known_error": "On compounds other than oxides and halides in our tests, it missed measured formation enthalpies by 0.06 eV per atom and volumes by 1.6% on average."}, "notes": ["A learned potential took the relaxation's first steps, and DFT finished it. No distortion of lower symmetry was looked for, except any that an order of spins or orbitals brings, so the crystal may be unstable against one.", "The values with spin–orbit coupling rest on a further run, with no atom moved. All the others leave it out. In our tests on six compounds, our DFT code and VASP differed by 0.01 eV per atom on average in the coupling's effect on the formation energy.", "The hull is built from a list of measured and predicted phases of these elements, in the same method. Most of those were relaxed by a learned potential and then loosely by DFT, which in a few left the potential's cell as it was.", "In our tests the cohesive energies of 22 transition metals missed by 0.4 eV per atom on average, and a compound carries its elements' errors in proportion.", "Without spin–orbit coupling, which lowers free atoms of Tl, Pb, Bi and Po, the cohesive energy is too high.", "The density takes Po's mass number as 209.", "The formation energy leaves out zero-point energy, which matters with so much hydrogen.", "Our list of phases has no other structure of this formula, so none was compared.", "Nearly all the compounds of Po from which the hull is built are copies of like elements' compounds, so a missing competing phase is likelier than usual.", "Polonium has no stable isotope, so this crystal is radioactive.", "Without spin–orbit coupling, the gap in r²SCAN of a compound of Pb, Bi or Po can be far wider than the real one, as it is in PbTe and Bi₂Te₃.", "With spin–orbit coupling a gap in r²SCAN is usually too narrow, so it needn't be nearer the real one than the gap without."], "structure": {"cell": {"a": 4.071, "c": 4.364}, "sites": [["Y", "1a", 0, 0, 0], ["H", "1c", "1/3", "2/3", 0], ["Po", "1f", "2/3", "1/3", 0.5]], "relaxed_in": "r²SCAN", "before_relaxation": {"source": "a guess, made by putting other elements into another crystal's structure, with its cell estimated from like compounds, by learned potentials and a fit to DFT's volumes", "space_group": "P-6m2", "cell": {"a": 4.051, "c": 4.406}, "sites": [["Y", "1a", 0, 0, 0], ["H", "1c", "1/3", "2/3", 0], ["Po", "1f", "2/3", "1/3", 0.5]]}}, "values": {"formation_energy_eV_per_atom": -1.111, "energy_above_hull_meV_per_atom": 0, "cohesive_energy_eV_per_atom": 3.98, "band_gap_eV": 1.87, "gap_is_direct": true, "least_direct_gap_eV": 1.87, "density_g_per_cm3": 7.93, "volume_Å3_per_atom": 20.87, "magnetic_order": "none", "formation_energy_with_spin_orbit_eV_per_atom": -1.038, "band_gap_with_spin_orbit_eV": 1.37, "least_direct_gap_with_spin_orbit_eV": 1.37, "dimensions_of_bonding": 3, "is_polar": false, "nearest_neighbours_Å": {"Y–H": 2.35, "Y–Po": 3.21}, "neighbours": {"Y": "3 H at 2.35 Å and 6 Po at 3.21 Å [YH₃ trigonal plane]", "H": "3 Y at 2.35 Å [HY₃ trigonal plane]", "Po": "6 Y at 3.21 Å"}, "lowest_mixture_of_other_formulas": [{"formula": "Y2Po3", "space_group": "Fddd", "share_of_atoms": 0.556, "formation_energy_eV_per_atom": -1.377, "structure_is_by_analogy": true}, {"formula": "YH3", "space_group": "P6_3cm", "share_of_atoms": 0.444, "formation_energy_eV_per_atom": -0.714, "structure_is_from": "the Materials Project"}], "energy_above_that_mixture_meV_per_atom": -28}, "notes_on_the_results": {"notes": ["Through its 3 H, Y shares corners with 6 Y (Y–H–Y 120°). That count leaves out Po.", "The formation energy is relative to hcp Y (ferromagnetic in r²SCAN, unlike the real metal; the moments lower that metal by about 40 meV per Y atom), H₂ molecules and simple cubic Po.", "The relaxed crystal is itself among the listed phases, one built by analogy with a form of YHSe.", "No moments survive from a start with parallel spins.", "The band gap is direct, at A."]}, "run_times": {"relaxation_and_ground_state": ["The learned potential PET-MAD, first guess at the structure, which DFT may not use (3 atoms): 7 s on 4 vCPUs (AMD EPYC).", "Our DFT code, r²SCAN single point, 3 runs (3 atoms): from 2 s (5×5×5 k-mesh) to 7 s (180 k-points, spin-polarised) on 4 vCPUs (Intel Xeon), summing to 13 s.", "Our DFT code, r²SCAN relaxation (3 atoms, 180 k-points, 6 steps): 12 s on 4 vCPUs (Intel Xeon).", "Our DFT code, r²SCAN single point with band energies, 2 runs (3 atoms, 6×6×6 k-mesh): 3 s (bands at 15 k-points) and 6 s (bands at 93 k-points) on 4 vCPUs (Intel Xeon).", "Our DFT code, r²SCAN+SOC single point with band energies, 2 runs (3 atoms, 5×5×5 k-mesh): 7 s (bands at 9 k-points) and 34 s (with a search for the band edges over many further k-points) on 4 vCPUs (Intel Xeon).", "Together these used 5.5 vCPU-minutes."]}}